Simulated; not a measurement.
{"series": "Selective deposition: each inhibitor on GaN(0001), with OH on three in four of the top Ga atoms and H₂O on the rest", "what_changes": "the inhibitor", "about": "These values are gathered from the members' own records, and the series may have further members that aren't given here. A pair of members is compared in the methods that have both. The methods disagree on it if two put it in opposite orders, each by more than any stated margin, and it's otherwise too close to tell if one is within that margin. Signs are counted likewise. A percentage is null where the mean size is within the margin. Agreement between methods doesn't show that they're right.", "quantities": [{"quantity": "the whole molecule's adsorption energy, in eV", "methods_and_checks": ["Plane-wave PAW DFT on slabs in the DFT code. Learned potentials proposed the structures, r²SCAN+rVV10 converged them, and any other method is a single point on those. Energies have no zero-point terms. The fastest of the searched reactions is taken for each member, by transition-state theory at 250 °C and 10 Pa, so its sort can change along the series. No rate can exceed the gas's collisions with a site. A star marks what is bound to the surface, and an amorphous face is one small patch, whose sites may not be typical. A product can fall back until its by-product leaves, or until a further step uses it up, which is assumed to take a second. An H atom that splits off an arriving molecule on a metal is assumed not to return. This method's transition states missed our check against measurements: r²SCAN+rVV10 put 18 of 19, mostly of small molecules on silicon and metals, lower against the gas than experiments do, and was off by 0.38 eV on average (76% of their mean size, or 3.7 decades in a rate at 250 °C), and rev-vdW-DF2 by 0.30 eV (59%). A second check judged r²SCAN+rVV10's mean errors by pass marks that we fixed beforehand. Its measurements are mostly of small molecules, and its desorptions mostly of weakly bound ones, near 200 K. The 55 free-energy barriers to desorption from metals were 22% off, mostly too high, which passes, but is no better than guessing one value for all (rev-vdW-DF2 was 30% off, mostly too low, and misses). Without Au and Ag r²SCAN+rVV10's error is 32%, which would miss. The 31 on bare oxides and graphite were 18% off, which passes (rev-vdW-DF2 was 29% off, and misses). The 20 prefactors of desorption were 1.5 decades off, mostly too high, which only just passes, but is no better than guessing one value for all. The 16 free-energy barriers to a first reaction on metals were 26% off, mostly too low, which misses (rev-vdW-DF2 was 26% off, mostly too low, and misses). The 14 free-energy barriers to a layer's decomposition on metals were 51% off, mostly too high, which misses, and is no better than guessing one value for all (rev-vdW-DF2 was 50% off, and misses). The worst was four times too high, in a perfect layer that left its fragments no free site, and 3 more layers gave no value. The 10 chances that a precursor reacts at a collision were 4.2 decades off, too high in 8, which misses, and is no better than guessing one value for all (rev-vdW-DF2 was 4.0 decades off, too high in 8, and misses). About half of those references are our estimates from the dose that saturates a face, whereas the calculation is for its best site. The 12 chances that H₂ or CH₄ reacts at a collision with a metal were 1.6 decades off, too high in 12, which passes (rev-vdW-DF2 was 1.0 decades off, too high in 10, and passes). The 43 full layers' densities were 27% off, which misses. On metals the outcome was right for 42 of 43 molecules that react on heating, and 18 of 27 that leave whole, which misses. Another 5 of its slowest cases hadn't ended. No rate was checked for a precursor of Mo, Ru or Hf, on a native oxide, or for any precursor on a layer. These are calculated steps on ideal slabs, and no forecast of whether or where a film grows, even where the methods agree. A rule that we built on such steps called 22 of 50 published cases of selective deposition rightly (44%), where always saying “no selectivity” gets 25."], "members": [{"member": "BuSH [butanethiol]", "r²SCAN+rVV10": -0.66, "rev-vdW-DF2": -0.58, "optB88-vdW": -0.75, "HSE06-D3(BJ)": -0.67, "ωB97M-V": -0.61}, {"member": "SiMe₃(NMe₂) [(dimethylamino)trimethylsilane]", "r²SCAN+rVV10": -0.67, "rev-vdW-DF2": -0.57, "optB88-vdW": -0.78, "HSE06-D3(BJ)": -0.67, "ωB97M-V": -0.66}, {"member": "aniline", "r²SCAN+rVV10": -0.75, "rev-vdW-DF2": -0.67, "optB88-vdW": -0.83, "HSE06-D3(BJ)": -0.77, "ωB97M-V": -0.72}], "agreement": {"margin": 0.03, "all methods": {"on_each_member's_sign": {"agree": 3, "disagree": 0}, "on_each_pair's_order": {"agree": 2, "disagree": 0, "too_close_to_tell": 1}}, "rev-vdW-DF2 against r²SCAN+rVV10": {"on_each_member's_sign": {"agree": 3, "disagree": 0}, "on_each_pair's_order": {"agree": 2, "disagree": 0, "too_close_to_tell": 1}, "mean_difference": 0.0867, "mean_absolute_difference_as_percent_of_the_mean_size": 12.5, "mean_absolute_difference_in_changes_between_members_as_percent_of_their_mean_size": 22.2}, "optB88-vdW against r²SCAN+rVV10": {"on_each_member's_sign": {"agree": 3, "disagree": 0}, "on_each_pair's_order": {"agree": 2, "disagree": 0, "too_close_to_tell": 1}, "mean_difference": -0.0933, "mean_absolute_difference_as_percent_of_the_mean_size": 13.5, "mean_absolute_difference_in_changes_between_members_as_percent_of_their_mean_size": 33.3}, "HSE06-D3(BJ) against r²SCAN+rVV10": {"on_each_member's_sign": {"agree": 3, "disagree": 0}, "on_each_pair's_order": {"agree": 2, "disagree": 0, "too_close_to_tell": 1}, "mean_difference": -0.01, "mean_absolute_difference_as_percent_of_the_mean_size": 1.4, "mean_absolute_difference_in_changes_between_members_as_percent_of_their_mean_size": 22.2}, "ωB97M-V against r²SCAN+rVV10": {"on_each_member's_sign": {"agree": 3, "disagree": 0}, "on_each_pair's_order": {"agree": 2, "disagree": 0, "too_close_to_tell": 1}, "mean_difference": 0.03, "mean_absolute_difference_as_percent_of_the_mean_size": 4.3, "mean_absolute_difference_in_changes_between_members_as_percent_of_their_mean_size": 44.4}}}, {"quantity": "the energy of the fastest reaction's top, from the reactants, in eV", "methods_and_checks": ["Plane-wave PAW DFT on slabs in the DFT code. Learned potentials proposed the structures, r²SCAN+rVV10 converged them, and any other method is a single point on those. Energies have no zero-point terms. The fastest of the searched reactions is taken for each member, by transition-state theory at 250 °C and 10 Pa, so its sort can change along the series. No rate can exceed the gas's collisions with a site. A star marks what is bound to the surface, and an amorphous face is one small patch, whose sites may not be typical. A product can fall back until its by-product leaves, or until a further step uses it up, which is assumed to take a second. An H atom that splits off an arriving molecule on a metal is assumed not to return. This method's transition states missed our check against measurements: r²SCAN+rVV10 put 18 of 19, mostly of small molecules on silicon and metals, lower against the gas than experiments do, and was off by 0.38 eV on average (76% of their mean size, or 3.7 decades in a rate at 250 °C), and rev-vdW-DF2 by 0.30 eV (59%). A second check judged r²SCAN+rVV10's mean errors by pass marks that we fixed beforehand. Its measurements are mostly of small molecules, and its desorptions mostly of weakly bound ones, near 200 K. The 55 free-energy barriers to desorption from metals were 22% off, mostly too high, which passes, but is no better than guessing one value for all (rev-vdW-DF2 was 30% off, mostly too low, and misses). Without Au and Ag r²SCAN+rVV10's error is 32%, which would miss. The 31 on bare oxides and graphite were 18% off, which passes (rev-vdW-DF2 was 29% off, and misses). The 20 prefactors of desorption were 1.5 decades off, mostly too high, which only just passes, but is no better than guessing one value for all. The 16 free-energy barriers to a first reaction on metals were 26% off, mostly too low, which misses (rev-vdW-DF2 was 26% off, mostly too low, and misses). The 14 free-energy barriers to a layer's decomposition on metals were 51% off, mostly too high, which misses, and is no better than guessing one value for all (rev-vdW-DF2 was 50% off, and misses). The worst was four times too high, in a perfect layer that left its fragments no free site, and 3 more layers gave no value. The 10 chances that a precursor reacts at a collision were 4.2 decades off, too high in 8, which misses, and is no better than guessing one value for all (rev-vdW-DF2 was 4.0 decades off, too high in 8, and misses). About half of those references are our estimates from the dose that saturates a face, whereas the calculation is for its best site. The 12 chances that H₂ or CH₄ reacts at a collision with a metal were 1.6 decades off, too high in 12, which passes (rev-vdW-DF2 was 1.0 decades off, too high in 10, and passes). The 43 full layers' densities were 27% off, which misses. On metals the outcome was right for 42 of 43 molecules that react on heating, and 18 of 27 that leave whole, which misses. Another 5 of its slowest cases hadn't ended. No rate was checked for a precursor of Mo, Ru or Hf, on a native oxide, or for any precursor on a layer. These are calculated steps on ideal slabs, and no forecast of whether or where a film grows, even where the methods agree. A rule that we built on such steps called 22 of 50 published cases of selective deposition rightly (44%), where always saying “no selectivity” gets 25."], "members": [{"member": "BuSH [butanethiol]", "note": "OH* + BuSH → SBu* + H₂O.", "r²SCAN+rVV10": 0.44, "rev-vdW-DF2": 0.53, "optB88-vdW": 0.46, "HSE06-D3(BJ)": 0.43, "ωB97M-V": 0.73}, {"member": "SiMe₃(NMe₂) [(dimethylamino)trimethylsilane]", "note": "SiMe₃(NMe₂) → SiC₅H₁₅N(H)*, with what it took from the face in brackets. A path with no barrier was found."}, {"member": "aniline", "note": "OH* + aniline → NHPh* + H₂O.", "r²SCAN+rVV10": 0.35, "rev-vdW-DF2": 0.52, "optB88-vdW": 0.44, "HSE06-D3(BJ)": 0.34, "ωB97M-V": 0.54}], "agreement": {"margin": 0.03, "all methods": {"on_each_member's_sign": {"agree": 2, "disagree": 0}, "on_each_pair's_order": {"agree": 0, "disagree": 0, "too_close_to_tell": 1}}, "rev-vdW-DF2 against r²SCAN+rVV10": {"on_each_member's_sign": {"agree": 2, "disagree": 0}, "on_each_pair's_order": {"agree": 0, "disagree": 0, "too_close_to_tell": 1}, "mean_difference": 0.13, "mean_absolute_difference_as_percent_of_the_mean_size": 32.9, "mean_absolute_difference_in_changes_between_members_as_percent_of_their_mean_size": 88.9}, "optB88-vdW against r²SCAN+rVV10": {"on_each_member's_sign": {"agree": 2, "disagree": 0}, "on_each_pair's_order": {"agree": 0, "disagree": 0, "too_close_to_tell": 1}, "mean_difference": 0.055, "mean_absolute_difference_as_percent_of_the_mean_size": 13.9, "mean_absolute_difference_in_changes_between_members_as_percent_of_their_mean_size": 77.8}, "HSE06-D3(BJ) against r²SCAN+rVV10": {"on_each_member's_sign": {"agree": 2, "disagree": 0}, "on_each_pair's_order": {"agree": 1, "disagree": 0}, "mean_difference": -0.01, "mean_absolute_difference_as_percent_of_the_mean_size": 2.5, "mean_absolute_difference_in_changes_between_members_as_percent_of_their_mean_size": 0.0}, "ωB97M-V against r²SCAN+rVV10": {"on_each_member's_sign": {"agree": 2, "disagree": 0}, "on_each_pair's_order": {"agree": 1, "disagree": 0}, "mean_difference": 0.24, "mean_absolute_difference_as_percent_of_the_mean_size": 60.8, "mean_absolute_difference_in_changes_between_members_as_percent_of_their_mean_size": 111.1}}}, {"quantity": "the fastest reaction's barrier from the bound molecule, in eV", "methods_and_checks": ["Plane-wave PAW DFT on slabs in the DFT code. Learned potentials proposed the structures, r²SCAN+rVV10 converged them, and any other method is a single point on those. Energies have no zero-point terms. The fastest of the searched reactions is taken for each member, by transition-state theory at 250 °C and 10 Pa, so its sort can change along the series. No rate can exceed the gas's collisions with a site. A star marks what is bound to the surface, and an amorphous face is one small patch, whose sites may not be typical. A product can fall back until its by-product leaves, or until a further step uses it up, which is assumed to take a second. An H atom that splits off an arriving molecule on a metal is assumed not to return. This method's transition states missed our check against measurements: r²SCAN+rVV10 put 18 of 19, mostly of small molecules on silicon and metals, lower against the gas than experiments do, and was off by 0.38 eV on average (76% of their mean size, or 3.7 decades in a rate at 250 °C), and rev-vdW-DF2 by 0.30 eV (59%). A second check judged r²SCAN+rVV10's mean errors by pass marks that we fixed beforehand. Its measurements are mostly of small molecules, and its desorptions mostly of weakly bound ones, near 200 K. The 55 free-energy barriers to desorption from metals were 22% off, mostly too high, which passes, but is no better than guessing one value for all (rev-vdW-DF2 was 30% off, mostly too low, and misses). Without Au and Ag r²SCAN+rVV10's error is 32%, which would miss. The 31 on bare oxides and graphite were 18% off, which passes (rev-vdW-DF2 was 29% off, and misses). The 20 prefactors of desorption were 1.5 decades off, mostly too high, which only just passes, but is no better than guessing one value for all. The 16 free-energy barriers to a first reaction on metals were 26% off, mostly too low, which misses (rev-vdW-DF2 was 26% off, mostly too low, and misses). The 14 free-energy barriers to a layer's decomposition on metals were 51% off, mostly too high, which misses, and is no better than guessing one value for all (rev-vdW-DF2 was 50% off, and misses). The worst was four times too high, in a perfect layer that left its fragments no free site, and 3 more layers gave no value. The 10 chances that a precursor reacts at a collision were 4.2 decades off, too high in 8, which misses, and is no better than guessing one value for all (rev-vdW-DF2 was 4.0 decades off, too high in 8, and misses). About half of those references are our estimates from the dose that saturates a face, whereas the calculation is for its best site. The 12 chances that H₂ or CH₄ reacts at a collision with a metal were 1.6 decades off, too high in 12, which passes (rev-vdW-DF2 was 1.0 decades off, too high in 10, and passes). The 43 full layers' densities were 27% off, which misses. On metals the outcome was right for 42 of 43 molecules that react on heating, and 18 of 27 that leave whole, which misses. Another 5 of its slowest cases hadn't ended. No rate was checked for a precursor of Mo, Ru or Hf, on a native oxide, or for any precursor on a layer. These are calculated steps on ideal slabs, and no forecast of whether or where a film grows, even where the methods agree. A rule that we built on such steps called 22 of 50 published cases of selective deposition rightly (44%), where always saying “no selectivity” gets 25."], "members": [{"member": "BuSH [butanethiol]", "note": "OH* + BuSH → SBu* + H₂O.", "r²SCAN+rVV10": 1.09, "rev-vdW-DF2": 1.11, "optB88-vdW": 1.21, "HSE06-D3(BJ)": 1.1, "ωB97M-V": 1.34}, {"member": "aniline", "note": "OH* + aniline → NHPh* + H₂O.", "r²SCAN+rVV10": 1.09, "rev-vdW-DF2": 1.19, "optB88-vdW": 1.27, "HSE06-D3(BJ)": 1.11, "ωB97M-V": 1.27}], "agreement": {"margin": 0.03, "all methods": {"on_each_member's_sign": {"agree": 2, "disagree": 0}, "on_each_pair's_order": {"agree": 0, "disagree": 1}}, "rev-vdW-DF2 against r²SCAN+rVV10": {"on_each_member's_sign": {"agree": 2, "disagree": 0}, "on_each_pair's_order": {"agree": 0, "disagree": 0, "too_close_to_tell": 1}, "mean_difference": 0.06, "mean_absolute_difference_as_percent_of_the_mean_size": 5.5, "mean_absolute_difference_in_changes_between_members_as_percent_of_their_mean_size": null}, "optB88-vdW against r²SCAN+rVV10": {"on_each_member's_sign": {"agree": 2, "disagree": 0}, "on_each_pair's_order": {"agree": 0, "disagree": 0, "too_close_to_tell": 1}, "mean_difference": 0.15, "mean_absolute_difference_as_percent_of_the_mean_size": 13.8, "mean_absolute_difference_in_changes_between_members_as_percent_of_their_mean_size": null}, "HSE06-D3(BJ) against r²SCAN+rVV10": {"on_each_member's_sign": {"agree": 2, "disagree": 0}, "on_each_pair's_order": {"agree": 0, "disagree": 0, "too_close_to_tell": 1}, "mean_difference": 0.015, "mean_absolute_difference_as_percent_of_the_mean_size": 1.4, "mean_absolute_difference_in_changes_between_members_as_percent_of_their_mean_size": null}, "ωB97M-V against r²SCAN+rVV10": {"on_each_member's_sign": {"agree": 2, "disagree": 0}, "on_each_pair's_order": {"agree": 0, "disagree": 0, "too_close_to_tell": 1}, "mean_difference": 0.215, "mean_absolute_difference_as_percent_of_the_mean_size": 19.7, "mean_absolute_difference_in_changes_between_members_as_percent_of_their_mean_size": null}}}, {"quantity": "the fastest reaction's effective free-energy barrier G at 250 °C and 10 Pa, in eV, such that its rate for a site is (kT/h) exp(−G/kT)", "methods_and_checks": ["Plane-wave PAW DFT on slabs in the DFT code. Learned potentials proposed the structures, r²SCAN+rVV10 converged them, and any other method is a single point on those. Energies have no zero-point terms. The fastest of the searched reactions is taken for each member, by transition-state theory at 250 °C and 10 Pa, so its sort can change along the series. No rate can exceed the gas's collisions with a site. A star marks what is bound to the surface, and an amorphous face is one small patch, whose sites may not be typical. A product can fall back until its by-product leaves, or until a further step uses it up, which is assumed to take a second. An H atom that splits off an arriving molecule on a metal is assumed not to return. This method's transition states missed our check against measurements: r²SCAN+rVV10 put 18 of 19, mostly of small molecules on silicon and metals, lower against the gas than experiments do, and was off by 0.38 eV on average (76% of their mean size, or 3.7 decades in a rate at 250 °C), and rev-vdW-DF2 by 0.30 eV (59%). A second check judged r²SCAN+rVV10's mean errors by pass marks that we fixed beforehand. Its measurements are mostly of small molecules, and its desorptions mostly of weakly bound ones, near 200 K. The 55 free-energy barriers to desorption from metals were 22% off, mostly too high, which passes, but is no better than guessing one value for all (rev-vdW-DF2 was 30% off, mostly too low, and misses). Without Au and Ag r²SCAN+rVV10's error is 32%, which would miss. The 31 on bare oxides and graphite were 18% off, which passes (rev-vdW-DF2 was 29% off, and misses). The 20 prefactors of desorption were 1.5 decades off, mostly too high, which only just passes, but is no better than guessing one value for all. The 16 free-energy barriers to a first reaction on metals were 26% off, mostly too low, which misses (rev-vdW-DF2 was 26% off, mostly too low, and misses). The 14 free-energy barriers to a layer's decomposition on metals were 51% off, mostly too high, which misses, and is no better than guessing one value for all (rev-vdW-DF2 was 50% off, and misses). The worst was four times too high, in a perfect layer that left its fragments no free site, and 3 more layers gave no value. The 10 chances that a precursor reacts at a collision were 4.2 decades off, too high in 8, which misses, and is no better than guessing one value for all (rev-vdW-DF2 was 4.0 decades off, too high in 8, and misses). About half of those references are our estimates from the dose that saturates a face, whereas the calculation is for its best site. The 12 chances that H₂ or CH₄ reacts at a collision with a metal were 1.6 decades off, too high in 12, which passes (rev-vdW-DF2 was 1.0 decades off, too high in 10, and passes). The 43 full layers' densities were 27% off, which misses. On metals the outcome was right for 42 of 43 molecules that react on heating, and 18 of 27 that leave whole, which misses. Another 5 of its slowest cases hadn't ended. No rate was checked for a precursor of Mo, Ru or Hf, on a native oxide, or for any precursor on a layer. These are calculated steps on ideal slabs, and no forecast of whether or where a film grows, even where the methods agree. A rule that we built on such steps called 22 of 50 published cases of selective deposition rightly (44%), where always saying “no selectivity” gets 25."], "members": [{"member": "BuSH [butanethiol]", "note": "OH* + BuSH → SBu* + H₂O. In r²SCAN+rVV10 that rate is 10^-7.1 s⁻¹.", "r²SCAN+rVV10": 2.09, "rev-vdW-DF2": 2.18, "optB88-vdW": 2.11, "HSE06-D3(BJ)": 2.08, "ωB97M-V": 2.38}, {"member": "SiMe₃(NMe₂) [(dimethylamino)trimethylsilane]", "note": "SiMe₃(NMe₂) → SiC₅H₁₅N(H)*, with what it took from the face in brackets. A path with no barrier was found. No value is given, since a reaction is crossed far faster than any lasts, so that the rate would rest on what happens next."}, {"member": "aniline", "note": "OH* + aniline → NHPh* + H₂O. In r²SCAN+rVV10 that rate is 10^-6.4 s⁻¹.", "r²SCAN+rVV10": 2.02, "rev-vdW-DF2": 2.19, "optB88-vdW": 2.11, "HSE06-D3(BJ)": 2.01, "ωB97M-V": 2.21}], "agreement": {"margin": 0.05, "all methods": {"on_each_member's_sign": {"agree": 2, "disagree": 0}, "on_each_pair's_order": {"agree": 0, "disagree": 0, "too_close_to_tell": 1}}, "rev-vdW-DF2 against r²SCAN+rVV10": {"on_each_member's_sign": {"agree": 2, "disagree": 0}, "on_each_pair's_order": {"agree": 0, "disagree": 0, "too_close_to_tell": 1}, "mean_difference": 0.13, "mean_absolute_difference_as_percent_of_the_mean_size": 6.3, "mean_absolute_difference_in_changes_between_members_as_percent_of_their_mean_size": 114.3}, "optB88-vdW against r²SCAN+rVV10": {"on_each_member's_sign": {"agree": 2, "disagree": 0}, "on_each_pair's_order": {"agree": 0, "disagree": 0, "too_close_to_tell": 1}, "mean_difference": 0.055, "mean_absolute_difference_as_percent_of_the_mean_size": 2.7, "mean_absolute_difference_in_changes_between_members_as_percent_of_their_mean_size": 100.0}, "HSE06-D3(BJ) against r²SCAN+rVV10": {"on_each_member's_sign": {"agree": 2, "disagree": 0}, "on_each_pair's_order": {"agree": 1, "disagree": 0}, "mean_difference": -0.01, "mean_absolute_difference_as_percent_of_the_mean_size": 0.5, "mean_absolute_difference_in_changes_between_members_as_percent_of_their_mean_size": 0.0}, "ωB97M-V against r²SCAN+rVV10": {"on_each_member's_sign": {"agree": 2, "disagree": 0}, "on_each_pair's_order": {"agree": 1, "disagree": 0}, "mean_difference": 0.24, "mean_absolute_difference_as_percent_of_the_mean_size": 11.7, "mean_absolute_difference_in_changes_between_members_as_percent_of_their_mean_size": 142.9}}}]}